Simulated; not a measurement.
{"material": "amorphous Al₇₄Zr₁₆Nb₁₀ oxide", "family": "amorphous high-κ oxides", "design": {"base": "Al", "second": "Zr", "second_percent": 16, "third": "Nb", "third_percent": 10, "fourth": null, "fourth_percent": 0, "nitrogen": 0}, "nominal_atomic_percent": {"Al": 27.61, "Nb": 3.73, "O": 62.69, "Zr": 5.97}, "method": "One cell of this glass, which learned potentials quenched from the melt and DFT then relaxed. One cell's values scatter about the glass's. Springs kept the hot anions from pairing. So fast a quench leaves more disorder than a real glass has, and the composition may really crystallise or unmix. VASP then calculated the cells in r²SCAN+rVV10 at one k-point, without spin. A cell counts as relaxed if no force is over 0.15 eV/Å. A learned potential proposes how the ions follow a strain or a field, and directions in which it slides are pinned. That can leave one cell's modulus a fifth too high. The moduli are Voigt's averages, an upper bound. Neighbours are counted within 1.32 times the cation's usual distance to its three nearest anions, and their means are over the cations. The mean bond length averages each kind of bond's median. The formation energy is from the elements' crystals and molecules, whose runs had their own cutoff and k-meshes, with no correction. The electrons' responses are plain r²SCAN's. The spectrum is of independent electrons on a finer mesh, with the empty bands raised by HSE06's shift. Tauc's line is fitted where α is 30,000 to 200,000 per cm, and no gap is given where it ends well below the cells' lowest transitions. The index is at 633 nm, from ε∞ in a finite field, with that spectrum's dispersion.", "check_against_measurements": {"summary": "Against measurements on dense films and bulk glasses of oxides and oxynitrides, this method's mean error, and its root-mean-square error in a change, were: density 1% low and 5% (45 cases); Young's modulus 18% low and 21% (29 cases); index 1% high and 3% (34 cases); dielectric constant κ 3% low and 37% (76 cases); Tauc gap 13% low and 23% (31 cases, and 1 with no value). Over amorphous materials of all sorts, they were 1% high and 2% for 50 bond lengths, and 1% high and 13% for 53 coordination numbers. No formation energy or thermal conductivity was compared.", "properties": {"density": {"bar": "met", "least_change_taken_as_resolved": "12%"}, "Young's modulus": {"bar": "missed, with an error in a change of 21% (23% among films), against a bar of 11% and 64% for predicting no change", "least_change_taken_as_resolved": "26%"}, "refractive index": {"bar": "missed, with an error in a change of 4.1% among films, against a bar of 3.5% and 19% for predicting no change", "least_change_taken_as_resolved": "7%"}, "dielectric constant κ": {"bar": "missed, with an error in a change of 37% (45% among films), against a bar of 15% and 90% for predicting no change", "least_change_taken_as_resolved": "57%"}, "Tauc gap": {"bar": "missed, with an error in a change of 23%, against a bar of 9% and 39% for predicting no change", "least_change_taken_as_resolved": "26%"}, "mean bond length": {"bar": "missed, with an error in a change of 2.7% among films, against a bar of 2% and 22% for predicting no change", "least_change_taken_as_resolved": "4%"}, "mean coordination number": {"bar": "missed, with an error in a change of 13% (15% among films), against a bar of 10% and 69% for predicting no change", "least_change_taken_as_resolved": "17%"}}}, "atoms_in_the_cell": {"Al": 28, "Nb": 4, "O": 64, "Zr": 6}, "density_g_per_cm3": 3.944, "youngs_modulus_gpa": 154.37, "mean_coordination": 5.132, "mean_bond_length_angstrom": 1.906, "formation_energy_ev_per_atom": -3.245, "static_dielectric_constant": 12.081, "refractive_index": 1.873, "tauc_gap_ev": 4.422, "bulk_modulus_gpa": 95.468, "shear_modulus_gpa": 62.726, "electronic_dielectric_constant": 3.417, "hse06_gap_between_levels_at_gamma_ev": 4.176, "failures": [], "structure_from_the_learned_potential": {"cubic_cell_side_angstrom": 10.439, "positions_angstrom": {"Al": [[1.603, 9.353, 6.706], [10.04, 1.063, 5.342], [0.532, 3.796, 4.416], [2.894, 5.551, 7.961], [8.288, 5.194, 8.536], [9.956, 8.513, 4.037], [9.047, 1.884, 8.1], [6.351, 0.82, 9.606], [5.479, 0.047, 2.123], [0.307, 4.666, 7.06], [0.781, 0.3, 9.06], [0.652, 5.877, 2.256], [3.8, 8.757, 4.861], [8.394, 7.109, 6.324], [5.347, 3.485, 8.496], [0.405, 9.093, 0.953], [5.569, 6.991, 2.046], [8.218, 5.247, 2.32], [0.592, 3.744, 9.506], [8.213, 2.53, 0.566], [3.244, 1.172, 3.66], [3.221, 9.193, 1.929], [0.649, 7.193, 8.748], [5.859, 6.116, 9.479], [1.363, 6.787, 5.085], [8.174, 10.169, 1.716], [3.786, 0.836, 9.923], [8.534, 7.32, 0.638]], "Nb": [[3.81, 5.41, 4.707], [2.201, 2.155, 7.143], [5.236, 2.054, 5.714], [3.321, 4.882, 0.534]], "O": [[7.707, 5.602, 6.822], [5.485, 8.463, 5.078], [6.68, 4.552, 9.125], [4.498, 3.629, 4.559], [2.342, 5.797, 1.782], [6.59, 0.727, 0.927], [4.019, 5.555, 6.502], [4.97, 1.409, 3.272], [0.206, 4.209, 2.71], [9.61, 7.528, 7.556], [7.593, 4.695, 3.874], [0.705, 0.312, 0.397], [2.094, 1.97, 2.721], [8.444, 7.725, 4.684], [0.355, 6.92, 3.623], [5.05, 2.082, 9.578], [7.296, 6.749, 1.883], [7.405, 3.797, 1.525], [4.9, 8.627, 2.119], [4.199, 4.794, 9.054], [9.546, 6.032, 1.398], [3.362, 9.191, 6.513], [1.827, 4.018, 8.071], [0.393, 2.127, 8.56], [10.222, 5.371, 8.831], [5.149, 5.761, 3.302], [4.028, 2.742, 7.292], [9.268, 10.068, 4.745], [5.882, 0.36, 6.079], [1.983, 4.973, 4.501], [4.412, 3.787, 1.547], [9.861, 4.818, 5.454], [3.04, 7.227, 4.503], [8.775, 1.773, 6.325], [6.944, 10.145, 8.417], [10.105, 7.982, 10.149], [6.987, 9.929, 3.041], [1.041, 0.589, 6.397], [7.952, 9.018, 0.357], [2.484, 0.982, 8.748], [3.282, 1.513, 5.419], [9.034, 3.713, 7.715], [6.31, 3.143, 6.944], [0.837, 8.482, 5.39], [4.951, 6.273, 0.564], [4.748, 10.023, 9.224], [7.342, 8.432, 6.892], [1.04, 3.139, 6.032], [1.843, 8.371, 1.474], [10.251, 2.179, 4.005], [7.738, 6.712, 9.537], [3.801, 0.27, 1.17], [9.656, 9.113, 2.301], [2.193, 6.401, 9.338], [9.794, 3.277, 0.263], [8.942, 1.334, 1.685], [3.131, 9.84, 3.632], [1.4, 6.183, 6.817], [9.523, 0.102, 8.474], [1.916, 3.573, 0.262], [5.248, 7.29, 8.352], [6.778, 2.483, 4.581], [1.251, 9.016, 8.386], [7.777, 1.961, 9.4]], "Zr": [[5.298, 9.019, 7.561], [8.018, 3.772, 5.761], [0.385, 2.253, 1.859], [5.902, 3.577, 2.98], [7.243, 9.485, 4.981], [8.46, 8.879, 8.711]]}}, "structure_relaxed_by_dft": {"cubic_cell_side_angstrom": 10.434, "positions_angstrom": {"Al": [[1.596, 9.344, 6.698], [10.031, 1.061, 5.332], [0.536, 3.796, 4.403], [2.901, 5.543, 7.954], [8.29, 5.189, 8.537], [9.947, 8.5, 4.031], [9.047, 1.874, 8.1], [6.349, 0.806, 9.608], [5.475, 0.056, 2.131], [0.307, 4.658, 7.05], [0.783, 0.297, 9.06], [0.655, 5.885, 2.244], [3.797, 8.759, 4.851], [8.378, 7.1, 6.316], [5.356, 3.474, 8.498], [0.402, 9.081, 0.955], [5.569, 6.993, 2.045], [8.228, 5.251, 2.326], [0.594, 3.745, 9.5], [8.201, 2.531, 0.564], [3.232, 1.181, 3.655], [3.213, 9.193, 1.927], [0.648, 7.179, 8.739], [5.852, 6.104, 9.469], [1.358, 6.776, 5.083], [8.163, 10.171, 1.717], [3.787, 0.835, 9.923], [8.526, 7.321, 0.637]], "Nb": [[3.812, 5.417, 4.696], [2.197, 2.154, 7.136], [5.227, 2.055, 5.715], [3.329, 4.882, 0.533]], "O": [[7.703, 5.593, 6.827], [5.481, 8.466, 5.067], [6.686, 4.542, 9.134], [4.5, 3.633, 4.556], [2.347, 5.78, 1.793], [6.592, 0.738, 0.937], [4.012, 5.555, 6.498], [4.962, 1.4, 3.295], [0.194, 4.22, 2.702], [9.596, 7.516, 7.551], [7.595, 4.698, 3.878], [0.713, 0.304, 0.404], [2.095, 2.015, 2.733], [8.435, 7.72, 4.681], [0.349, 6.911, 3.62], [5.053, 2.076, 9.576], [7.297, 6.749, 1.883], [7.414, 3.805, 1.527], [4.892, 8.628, 2.126], [4.207, 4.787, 9.047], [9.548, 6.039, 1.385], [3.355, 9.192, 6.506], [1.834, 4.011, 8.066], [0.401, 2.121, 8.559], [10.217, 5.371, 8.828], [5.146, 5.764, 3.29], [4.027, 2.736, 7.299], [9.268, 10.061, 4.729], [5.872, 0.361, 6.085], [1.98, 4.973, 4.495], [4.422, 3.777, 1.536], [9.862, 4.823, 5.446], [3.034, 7.229, 4.503], [8.771, 1.764, 6.324], [6.944, 10.138, 8.406], [10.097, 7.98, 10.139], [6.982, 9.926, 3.04], [1.032, 0.585, 6.385], [7.943, 9.021, 0.355], [2.488, 0.973, 8.739], [3.269, 1.519, 5.419], [9.048, 3.707, 7.709], [6.311, 3.135, 6.95], [0.826, 8.473, 5.388], [4.95, 6.283, 0.558], [4.758, 10.018, 9.235], [7.332, 8.426, 6.885], [1.037, 3.143, 6.022], [1.838, 8.355, 1.48], [10.239, 2.183, 4.0], [7.733, 6.71, 9.529], [3.799, 0.276, 1.176], [9.644, 9.101, 2.296], [2.192, 6.382, 9.34], [9.789, 3.273, 0.253], [8.943, 1.334, 1.681], [3.107, 9.843, 3.63], [1.397, 6.184, 6.824], [9.523, 0.102, 8.469], [1.92, 3.571, 0.254], [5.24, 7.276, 8.343], [6.781, 2.477, 4.585], [1.249, 9.008, 8.379], [7.776, 1.951, 9.392]], "Zr": [[5.293, 9.01, 7.562], [8.013, 3.768, 5.76], [0.383, 2.264, 1.853], [5.906, 3.577, 2.979], [7.239, 9.488, 4.983], [8.452, 8.87, 8.704]]}}, "run_times": ["melt and quench on the learned potential PET-MAD-S 1.6 (with VASP's single points, to correct its pressure), 6 runs (96 to 102 atoms): 5,829 to 11,498 s each on 4 vCPUs (AMD EPYC, Intel Xeon).", "r²SCAN+rVV10 relaxation in VASP, 6 runs (96 to 102 atoms): 209 to 369 s each on 16 vCPUs (AMD EPYC, Intel Xeon).", "r²SCAN response to a field in VASP, 4 runs (96 to 102 atoms): 649 to 1,928 s each on 16 vCPUs (AMD EPYC, Intel Xeon).", "r²SCAN+rVV10 force constants in VASP, 4 runs (96 to 102 atoms): 401 to 629 s each on 16 vCPUs (AMD EPYC, Intel Xeon).", "r²SCAN+rVV10 elastic constants in VASP, 6 runs (96 to 102 atoms): 718 to 1,070 s each on 16 vCPUs (AMD EPYC, Intel Xeon).", "HSE06 levels in VASP, 4 runs (96 to 102 atoms): 94 to 204 s each on 16 vCPUs (AMD EPYC, Intel Xeon).", "r²SCAN optical spectrum in VASP, 4 runs (96 to 102 atoms): 454 to 667 s each on 16 vCPUs (AMD EPYC)."]}